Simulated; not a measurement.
{"formula": "Ca2SiO4", "space_group": "I4/mmm", "property": "point defect", "of": {"defect": "interstitial H"}, "method": {"name": "DD-RSH-CAM supercell at one k-point, with the atoms held where r²SCAN left them after a search in PBEsol, and corrected for its size", "program": "VASP 6.6.1, with our DFT code for the band gap and the permittivities, and pydefect 0.10.1 for the correction", "known_error": "Hydrogen's levels were 0.13 eV from measured ones on average in eight semiconductors, though in wide gaps it came out deep where a shallow state is also seen."}, "notes": ["Charges from +1 to −1 were calculated, in a supercell of 63 atoms whose images lie 9.5 Å apart. There, at one mean-value k-point, away from Γ, VASP relaxed twelve defect structures with PBEsol, and then, with r²SCAN, the best at each charge that the defect held. A relaxation stops, often at its first step in the second functional, once it is predicted to gain under 4 meV more in the first or 8 meV in the second, and that gain is counted. One that runs out of steps may have up to 50 meV left. The size correction (after Kumagai and Oba) uses a static permittivity of 11.7 to 16.3 by axis.", "Only its likeliest places were calculated, so a lower one may have been missed. Only the nearest neighbours are listed, so longer bonds may be left out.", "In our tests on nine oxides of Zn, Cd or main-group metals, DD-RSH-CAM's gap was always wider than the measured one, by 0.7 eV on average. So this gap may be too wide, and levels may lie nearer one edge or both than is given.", "The remaining notes are on the crystal's structure and ground state.", "The gap in r²SCAN is typically 20 to 30% too narrow, by our tests."], "values": {"host_band_gap_eV": 7.92, "stable_charges": [1, -1], "transition_levels": [{"charges": "+1/-1", "above_valence_band_eV": 4.64, "below_conduction_band_eV": 3.28}]}, "structure": {"cell": {"a": 3.567, "c": 11.637}, "sites": [["Ca", "4e", 0, 0, 0.3538], ["Si", "2a", 0, 0, 0], ["O", "4c", 0, 0.5, 0], ["O", "4e", 0, 0, 0.1553]], "relaxed_in": "r²SCAN", "starting_structure": "a calculated one from the Materials Project"}, "ground_state": {"method": "r²SCAN", "program": "our DFT code", "energy_above_hull_meV_per_atom": 153, "magnetic_order": "none"}, "notes_on_the_results": {"notes": ["VASP then ran DD-RSH-CAM on three of the defect's structures and on the perfect cell, with the atoms held. Those are the states that were stable in r²SCAN or might become so, and the hybrid hasn't tested any other charge. The valence-band top is the perfect cell's highest level, moved by r²SCAN's step from its k-point to the true top, and the gap of 7.9 eV is DD-RSH-CAM's by our DFT code. DD-RSH-CAM's share of exact exchange falls from 100% at short range to 29% at long range, which is the inverse of the crystal's electronic permittivity, and is half way between at 0.3 Å.", "As the Fermi level rises through the gap, the defect's charge goes from +1 to −1. (+1/−1) lies 4.64 eV above the valence-band top and 3.28 eV below the conduction-band bottom. It takes more than one electron at once (negative U), and there the charge 0 lies 1.06 eV higher.", "Counting from the valence-band top, the study from r²SCAN's energies, in HSE06's gap of 6.1 eV, has (+1/−1) at 3.46 eV. That puts (+1/−1) 2.67 eV below HSE06's conduction-band bottom.", "At a charge of +1, it has 1 O at 0.97 Å. At a charge of −1, it has 4 Ca at 2.08 Å and 4 O at 2.32 Å.", "The remaining notes are on the crystal's structure and ground state.", "The crystal lies 153 meV per atom above another structure of this formula, a measured one (COD 9014595) in space group Pnma."]}, "run_times": {"this_property": ["Our DFT code, r²SCAN DFPT permittivity and Born charges with their ground state (7 atoms, 147 k-points, further k-points of its own for the field's response): 8 s on 4 vCPUs (AMD EPYC).", "Our DFT code, RPA@r²SCAN dielectric matrix at one q-point with its ground state (7 atoms, 9 k-points, 664 empty bands, 150 eV screening cutoff): 6 s on 4 vCPUs (AMD EPYC).", "Our DFT code, DD-RSH-CAM single point (7 atoms, 64 k-points): 82 s on 16 vCPUs (AMD EPYC).", "Our DFT code, DD-RSH-CAM's screened stand-in single point with band energies (7 atoms, 64 k-points, bands at 2 k-points): 1.8 min on 16 vCPUs (AMD EPYC).", "Our DFT code, r²SCAN single point (7 atoms, 147 k-points): 5 s on 4 vCPUs (AMD EPYC).", "Our DFT code, HSE06 single point with band energies (7 atoms, 64 k-points, bands at 2 k-points): 86 s on 16 vCPUs (AMD EPYC).", "Our DFT code, r²SCAN single point with band energies (7 atoms, 243 k-points, bands at 4 k-points): 5 s on 4 vCPUs (AMD EPYC).", "Our DFT code, r²SCAN DFPT Γ-point phonons, permittivity and Born charges with their ground state (7 atoms, 147 k-points, further k-points of its own for the field's response): 17 s on 4 vCPUs (AMD EPYC).", "pydefect, finite-size charge corrections, 14 runs: 2 to 3 s each on 4 vCPUs, summing to 30 s.", "Its runs, timed or not, include those on the perfect crystal, and the semilocal search for the defect's structures."]}}